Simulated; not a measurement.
{"formula": "SnSO4", "space_group": "P2_1/c", "property": "Mössbauer parameters", "of": {"nucleus": "119Sn"}, "method": {"name": "r²SCAN", "program": "dft", "known_error": "In our tests its isomer shifts missed 27 measured ones by 0.12 mm/s on average, and its splittings were typically a quarter off, and too large for tin(II)."}, "notes": ["The parameters are for atoms at rest. Velocities are for the γ ray of 23.87 keV. The splitting has the sign of eQVzz, for the excited level's tabulated quadrupole moment Q of −132 mb (Stone, IAEA, INDC(NDS)-0833, 2021).", "The isomer shift is against CaSnO₃ or SnO₂, from the density at the nucleus by a straight line that is fitted to the measured shifts of 27 sites. How well it ranks similar crystals hasn't been tested.", "Spin–orbit coupling is left out, which can move the gradients at and beside Sn. In our tests it moved some heavy elements' by next to nothing, and Bi's in Bi₂Se₃ by over half.", "The remaining notes are on the crystal's structure and ground state.", "A crystal with this formula and space group has been made, but this one began from another, predicted structure, and needn't have the same arrangement of atoms.", "The gap in r²SCAN is typically 20 to 30% too narrow, by our tests."], "structure": {"cell": {"a": 5.233, "b": 7.53, "c": 9.234, "beta": 92.73}, "sites": [["Sn", "4e", 0.2161, 0.2516, 0.1914], ["S", "4e", 0.255, 0.6875, 0.5935], ["O", "4e", 0.0397, 0.6932, 0.1312], ["O", "4e", 0.2179, 0.6281, 0.4433], ["O", "4e", 0.2588, 0.5366, 0.6992], ["O", "4e", 0.5005, 0.2151, 0.3854]], "relaxed_in": "r²SCAN", "starting_structure": "a calculated one from the Alexandria database"}, "values": {"sites": {"Sn": {"isomer_shift_mm_per_s": 3.84, "quadrupole_splitting_mm_per_s": 1.48, "Vzz_1e21_V_per_m2": -17.8, "asymmetry": 0.07, "Vzz_axis": "at 42° to its shortest bond (to O)"}}}, "ground_state": {"method": "r²SCAN", "program": "dft", "energy_above_hull_meV_per_atom": 45, "magnetic_order": "none"}, "notes_on_the_results": {"notes": ["By Löwdin's projections, Sn's valence shell holds 1.85 s and 1.09 p electrons, of which the p orbital along the axis of Vzz holds 0.49 electrons, and the two across it 0.30 each on average. These counts move charge from anions to cations, so they compare only between sites with like neighbours, and to about 0.03 electron. In our tests an imbalance of under 0.2 electron followed the gradient poorly. In a few test crystals an s electron was worth about +3.6 mm/s of shift, and a p electron −0.4."]}, "run_times": {"this_property": ["r²SCAN single point with electric field gradients (24 atoms, 112 k-points): 9 s on 16 vCPUs (AMD EPYC).", "r²SCAN single point (24 atoms, 112 k-points): 14 s on 16 vCPUs (AMD EPYC).", "Together these used 6.1 vCPU-minutes."]}}